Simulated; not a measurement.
{"property": "adsorption energy", "adsorbate": "Cl", "adsorbate_name": "chlorine atom", "adsorbate_formula": "Cl", "surface": "Pt(111), with a quarter layer of O in fcc hollows (2×2)", "series": ["Adsorption of single atoms on Pt(111), with a quarter layer of O in fcc hollows (2×2), changing the element", "Adsorption of Cl on metals with adsorbed O, changing the metal, with its usual cover of O"], "definition": "The energy of the slab with one adsorbate, less those of the relaxed clean slab and the free adsorbate, so that a negative one means binding. It has no zero-point, thermal or spin–orbit term.", "method": "Plane-wave PAW DFT, with a dipole correction and Gaussian smearing of 0.2 eV, extrapolated to none. r²SCAN+rVV10 relaxed the slabs at a cutoff of 570 eV with a shifted 2×2 mesh, and their energies are single points with a Γ-centred 3×3 mesh. rev-vdW-DF2, vdW-DF2 and RPBE each relaxed the lowest structure and its references again, with no search of its own (so a looser form may be lower in it) and with the slab scaled to its own lattice, at 510 eV (570 for vdW-DF2). The free adsorbate is in a box, at Γ with 0.01 eV of smearing. The DFT code's cutoffs are the middle of a smooth edge, and its single points have its search for lower electronic states. The slab's runs have no spin, and that with the adsorbate was tested for a magnetic state.", "slab": "The slab was cut from the bulk crystal, with 4 atomic layers. The lowest 2 are held at the bulk's places. Its cell has 64 Pt and 4 O, and one adsorbate on one side, which is 0.94 per nm².", "search": "The learned potential PET-MAD with D3 and another learned potential proposed poses from 128 starts and 8 further moves. DFT took a few steps in 9 trials, and went on to relax 3. The search didn't look for reactions with the surface or for sites beneath it, which may lie lower. Starts were put in contact, so a barrier may lie between the gas and a structure here.", "known_errors": "This sort of face wasn't checked against measurements. On others r²SCAN+rVV10 mostly bound small adsorbates too strongly, with mean errors of 23% for atoms, radicals and CO on bare metals, 31% for other molecules there and 41% on bare conducting compounds. Against the RPA on its own structures, on Cu, Ru, Mo and TiN, r²SCAN+rVV10 bound molecules more strongly by 0.42 eV on average (44%, in 38 cases), and atoms and radicals by 0.45 eV (12%, in 17). rev-vdW-DF2 did so by 21% and 13%. In 70 random cases, two searches that were at least as thorough as this one differed by over 0.05 eV in five (by up to 1.2 eV, or about 50%), and in a sixth only one of them found a minimum with the molecule whole. So a lower structure is missed in a few per cent or more. In 25 cases, 1.3 to 2 times the area moved the energy by 0.02 eV on average (1%), and 0.19 at most. On ten metallic faces two more held layers moved CO's and O's energies by 0.06 eV on average (2%), and by 0.13 at most.", "doubts": ["Some of these results are doubtful; see the notes after them."], "adsorption_energy_eV": {"r²SCAN+rVV10": -2.67, "rev-vdW-DF2": -2.58, "vdW-DF2": -2.17, "RPBE": -2.06}, "agreement": "The 4 functionals agree on the sign. They span 0.61 eV, or 23% of r²SCAN+rVV10's value.", "the_same_from_half_of_Cl2_eV": {"r²SCAN+rVV10": -1.36, "rev-vdW-DF2": -1.16, "vdW-DF2": -1.03, "RPBE": -0.77}, "in_r²SCAN+rVV10": {"geometry": {"about": "A bond here is a distance within 0.4 Å of the sum of two covalent radii, or 0.3 Å with H.", "binding": "It is bonded to 1 Pt of the surface.", "bonds_to_the_surface": {"adsorbate Cl to surface Pt": {"ang": [2.29], "bond_index_ICOBI": [0.48]}}, "height_of_its_lowest_Cl_over_the_outermost_O_ang": 1.13, "largest_move_in_the_slab_but_for_H_ang": {"Pt": 0.09}, "shortest_distance_to_its_periodic_images_ang": 11.1}, "parts_of_the_energy_eV": {"straining_the_slab": 0.04, "joining_the_two_in_those_shapes": -2.71}, "rVV10's_term_within_the_whole_eV": -0.2, "bader_charges_e": {"net_on_the_adsorbate's_atoms": -0.36, "at_its_closest_bonds_before_and_after": {"surface Pt": [-0.06, 0.13]}}, "work_function_clean_and_covered_eV": [5.89, 6.21], "d_band_centre_of_the_clean_site_from_the_fermi_level_eV": {"Pt": -2.42}, "moments_muB": {"free_adsorbate": 1.0, "clean_slab": 0.0, "slab_with_the_adsorbate": 0.0, "of_which_on_the_adsorbate_by_hirshfeld": 0.0}, "vibrations": {"about": "Harmonic and unscaled. The slab is fixed but for atoms bonded to the adsorbate (unless 6.5 or more times as heavy as their partner), so some modes are partly the slab's. The zero-point change is with all of it fixed. The adsorbed list has only modes with over 12% of their kinetic energy on the adsorbate. Modes against the surface are rough, and those under 100 cm⁻¹ aren't listed.", "adsorbed_per_cm": [329], "change_of_zero_point_energy_on_adsorption_eV": 0.03}, "structure": {"about": "In Å, from the slab's nearest atom, with z along the outward normal.", "cell_ang": [[11.102, 0.0, 0.0], [-5.551, 9.615, 0.0], [0.0, 0.0, 25.0]], "adsorbate": ["Cl 0.01 0.00 2.29"], "nearest_atoms_of_the_slab": ["Pt 0.00 0.00 0.00", "O 2.79 1.61 1.16", "O 0.00 -3.22 1.16", "O -2.79 1.61 1.16", "Pt 2.79 -0.06 0.03", "Pt 1.44 -2.39 0.03", "Pt -2.80 -0.06 0.04", "Pt -1.35 2.45 0.04", "Pt 1.35 2.45 0.02", "Pt -1.45 -2.39 0.02"]}}, "as_the_other_functionals_relaxed_it": {"rev-vdW-DF2": {"lattice_longer_by_percent": 0.7, "bond_from_its_Cl_to_Pt_ang": 2.31}, "vdW-DF2": {"lattice_longer_by_percent": 4.9, "bond_from_its_Cl_to_Pt_ang": 2.37}, "RPBE": {"lattice_longer_by_percent": 1.7, "bond_from_its_Cl_to_Pt_ang": 2.33}}, "orbital_levels_from_the_vacuum_eV": {"about": "An empty level within 1.2 eV of the vacuum is left out.", "r²SCAN+rVV10": {"free_adsorbate": {"highest_filled": -8.41, "lowest_empty": -7.13}}}, "notes_on_the_results": {"doubts": ["In r²SCAN+rVV10, the DFT code gave the warning unconfirmed_nonmagnetic_state for the slab with the adsorbate."]}, "runs_below": "They are those on the slab with its adsorbate, and any that ran out of memory. The references' had like inputs, and are left out with their warnings. The first steps were stopped after six on purpose, which the DFT code can call a failure.", "run_times": ["relaxations with a learned potential, and not DFT (69 atoms): 7 s on one shared H100.", "search for poses with the learned potential PET-MAD-S 1.6.0 and D3 (69 atoms): 495 s on 16 vCPUs (AMD EPYC).", "r²SCAN+rVV10 first steps from several poses in the DFT code, 3 runs (69 atoms): 457 to 1,210 s each on 8 vCPUs (Intel Xeon).", "r²SCAN+rVV10 relaxation, 2 runs (69 atoms): 204 to 295 s each on 8 vCPUs (Intel Xeon).", "r²SCAN+rVV10 forces at displaced structures, for vibrations, in the DFT code (69 atoms): 1,408 s on 8 vCPUs (AMD EPYC).", "r²SCAN+rVV10 single point (69 atoms): 2,419 s on 16 vCPUs (AMD EPYC).", "rev-vdW-DF2 relaxation (69 atoms): 147 s on 8 vCPUs (AMD EPYC).", "rev-vdW-DF2 single point (69 atoms): 144 s on 8 vCPUs (AMD EPYC).", "vdW-DF2 relaxation (69 atoms): 225 s on 8 vCPUs (AMD EPYC).", "vdW-DF2 single point (69 atoms): 149 s on 8 vCPUs (AMD EPYC).", "RPBE relaxation (69 atoms): 105 s on 8 vCPUs (AMD EPYC).", "RPBE single point (69 atoms): 131 s on 8 vCPUs (AMD EPYC)."]}